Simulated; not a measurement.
{"formula": "LaScMoO6", "space_group": "P312", "property": "Pockels effect", "method": {"name": "r²SCAN perturbation theory for χ⁽²⁾, the Raman tensors, the Born charges and the vibrations at Γ, in a clamped cell at 0 K and at low optical frequency", "program": "The DFT code, with our own scripts for combining those by Veithen, Gonze and Ghosez's formula", "known_error": "In our tests on ten bulk crystals with gaps over 1.5 eV in r²SCAN, a main entry was typically 16% from the measured one and 0.6 to 1.3 times it, but three or four times off against films of AlN and GaN, and other entries were rougher."}, "notes": ["r is in Voigt's notation, with x along a and z along c. Symmetry gives the entries that aren't listed, and all change sign in the inverted crystal.", "Each largest value is over all polarisations of the light and directions of the field. The field's sense, which isn't given, is the one that makes r positive, and its parts' signs follow that.", "A field E changes the refractive index n by −n³rE/2.", "A direction in square brackets is a lattice vector's.", "The remaining notes are on the crystal's structure and ground state.", "The gap in r²SCAN is typically 20 to 30% too narrow, by our tests."], "values": {"largest_r_pm_per_V": 4.05, "largest_n3r_pm_per_V": 44.0, "largest_n3r_over_the_permittivity_along_the_field_pm_per_V": 1.26, "of_the_largest_r": {"light_polarised": "at θ = 71° from z and φ = 60° from x", "field": "along [1 −1 0]", "electrons_part_pm_per_V": 0.4, "ions_part_pm_per_V": 3.64, "clamped_permittivity_along_the_field": 34.9, "vibrations_that_give_most": [{"frequency_cm-1": 118, "part_pm_per_V": 2.12, "kinetic_energy": "61% on La and 24% on O"}, {"frequency_cm-1": 272, "part_pm_per_V": 0.84, "kinetic_energy": "62% on O, 21% on Sc and 15% on Mo"}, {"frequency_cm-1": 198, "part_pm_per_V": 0.68, "kinetic_energy": "97% on O"}]}, "r_pm_per_V": {"r22": 3.58, "r41": -1.38}, "electrons_parts_pm_per_V": {"r22": 0.45, "r41": 0.0}, "ions_parts_pm_per_V": {"r22": 3.12, "r41": -1.38}, "refractive_indices_for_light_polarised": {"across c": 2.23, "along c": 2.079}}, "structure": {"cell": {"a": 5.301, "c": 5.112}, "sites": [["La", "1a", 0, 0, 0], ["Sc", "1d", "1/3", "2/3", 0.5], ["Mo", "1f", "2/3", "1/3", 0.5], ["O", "6l", 0.3808, 0.0236, 0.7123]], "relaxed_in": "r²SCAN", "starting_structure": "a calculated one from the Alexandria database"}, "ground_state": {"method": "r²SCAN", "program": "dft", "energy_above_hull_meV_per_atom": 66, "magnetic_order": "none"}, "notes_on_the_results": {"notes": ["The electrons' response keeps r²SCAN's own gap, which is about 3.0 eV on its k-mesh, though a mesh can miss the band edges. The cell is clamped, as above its acoustic resonances, so the part that a piezoelectric strain adds is left out.", "The product n³r is largest for about the same light and field as r.", "The ratio of n³r to the clamped permittivity along the field is largest for about the same light and field as r."]}, "run_times": {"this_property": ["r²SCAN DFPT Raman tensors and χ⁽²⁾ with their ground state (9 atoms, 5×5×5 k-mesh, further k-points of its own for the field's response): 61 s on 16 vCPUs (Intel Xeon).", "r²SCAN DFPT Γ-point phonons, permittivity and Born charges with their ground state (9 atoms, 150 k-points, further k-points of its own for the field's response): 31 s on 16 vCPUs (Intel Xeon).", "Together these used 25 vCPU-minutes."]}}